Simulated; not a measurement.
{"what": "Modifying a surface, as before an etch: added HBr, on a rearranged form of bare anatase TiO₂(001)", "coverage": "9 HBr molecules in the cell, which is 7.0 per nm², or 1 for each (1×1) cell of the unreconstructed face", "series": "The coverage changes, through 1, 2, 4, 7, 9 and 14 in the cell.", "method": "Plane-wave PAW DFT in our DFT code, with a smooth cutoff centred on 570 eV, a Γ-centred 2×2 mesh, a dipole correction, and Gaussian smearing of 0.02 eV, extrapolated to zero. Slabs and gases were relaxed in r²SCAN+rVV10. RPBE, rev-vdW-DF2 and HSE06 are single points on the r²SCAN+rVV10 structures and lattice, and of those only rev-vdW-DF2 has dispersion. The cell keeps the untreated lattice, so a modified layer can be strained. Energies have no zero-point, thermal or spin–orbit terms, and none is a barrier. Each slab's energy had a search for lower electronic states, spin-polarised ones included (a lighter one in HSE06). Each gas is the lowest of a few shapes, in each functional's own lowest spin, which needn't be the measured ground state.", "starting_surface": "Ti₃₆O₇₂, over 128.3 Å². The slab was cut from the bulk crystal, with 4 trilayers, of which the lowest 2 are held. Its back is bare and relaxed. This slab is the plain cut, which leaves out any reconstruction of the real clean face. An adsorbate can open its strained Ti–O–Ti bridges. All that, and any count in its name, describes the surface as it was first made. A further search with nothing added, on learned potentials and then in DFT, found a rearranged form, which is the start here. Its energy against the first, in eV a cell, is -0.79 in r²SCAN+rVV10, -2.06 in RPBE and -0.95 in rev-vdW-DF2. Back bonds broken: 8 Ti–O. New ones: 3 Ti–O. Atoms other than H, N, O, S and halogens that lie over 1.2 Å from the first places that they best match: 2 Ti (up to 2.6 Å). Its top, from which heights count, lies 1.7 Å above the first form's. A real surface needn't have this form.", "search": "Basin hopping with short anneals, on the learned potentials PET-MAD-XS and PET-MAD-S (1.6), which have no spin, tried 11,202 structures, with the added atoms on the surface, in its bonds and beneath it. From the lowest, 200 more were tried on another learned potential. The lowest from a search that began on the surface as it was first made was a start and a candidate too. The lowest structures at a neighbouring coverage (after a further search) and with other added elements were also tried here, first on a learned potential. The surface's own atoms could move, but none was added or lost. A structure didn't count if a molecule had come off (but for a hydride that hydrogen bonds hold), if two like added atoms had bonded, if one lay among the held atoms, or if it stood over 6 Å above the starting top. DFT calculated 29 of them and relaxed 26, with PET-MAD-S choosing the optimiser's steps. The lowest in this cell needn't be the real surface's form, nor one that it can reach.", "known_errors": "This surface's values haven't been checked against measurements. On elemental metals, r²SCAN+rVV10 overbound 14 measured adatoms by a mean 12% of their bonds (0.41 eV), and RPBE erred by 5%. Against nine measured enthalpies of reactions among main-group gases, the bare electronic energies were off by a mean 2% (0.16 eV) in r²SCAN+rVV10, 8% in RPBE, 5% in rev-vdW-DF2 and 2% in HSE06. Against four of tungsten's fluorides, which also lack spin–orbit coupling, r²SCAN+rVV10 overbound by a mean 7% (0.9 eV). Removal energies haven't been checked against measurements, and aren't etch rates. They can jump by several eV between coverages, with how well the hole heals. Of about 1,600 whose remaining atoms another calculation also reached, a fifth were over 10% lower with the rest in its lowest known form. RPBE's removal energies can be far below the others'. In one test each on Si, TiN and HfO₂, relaxing the slabs in RPBE at its own volume raised them by 1, 5 and 19% (up to 0.65 eV), which closed under a fifth of that difference. A second search, twice as hard and from another seed, ended over 0.05 eV a cell above or below the first in 3 of 78 plain overlayers, and in 33 of 76 rebuilt layers. Those 33 differed by a median 3% of the mean reaction energy (0.04 eV), and four by over 10%. On the same structures and one k-point, VASP differed from our DFT code by a mean 0.7% in both 173 reaction energies (0.01 eV) and 100 removal energies (0.03 eV). Lower structures can still have been missed. A rebuilt layer's shift of levels depends on the structure that its search ended in, which all the methods share. In 76 such layers a second search moved it by a mean 22% (0.24 eV) in r²SCAN+rVV10, and by up to 2 eV, with a change of sign. It moved 78 plain overlayers' shifts by a mean 4%, and seven of those by 0.05 to 0.5 eV.", "lowest_structure_in_r²SCAN+rVV10": "Back bonds broken in the cell: 4. Added atoms that lie beneath a neighbour, other than H on N, O or a halogen: 0. Atoms other than H, N, O, S and halogens that lie over 1.2 Å from the starting places that they best match: 2 Ti (up to 2.8 Å; 1 lifted by over 1.5 Å, and at most 1.6). Still whole: 0 of the 9 HBr. New bonds among the surface's own atoms: 3 Ti–O. Formed, and still on the surface: 2 H₂O (2 bonded to an atom of the surface).", "reaction_energies_eV (negative is downhill)": [{"reaction": "HBr(g) → HBr(surface, split or whole)", "mean_from_the_starting_surface": {"r²SCAN+rVV10": -1.2, "RPBE": -0.34, "rev-vdW-DF2": -1.0, "HSE06": -0.8}, "methods_on_its_sign": "they agree", "mean_from_7_to_9_in_the_cell": {"r²SCAN+rVV10": -0.29, "RPBE": -0.04, "rev-vdW-DF2": -0.29, "HSE06": -0.07}}], "taking_off_an_atom": {"about": "The energy to take one atom of the surface into the gas, alone or with ligands from within 5 Å. PET-MAD-S ranked up to 12 unlike atoms that have enough within that reach, mostly with only their own and the nearest others, and DFT relaxed what the easiest of those left behind. That had no further search, so each value is an upper bound on its reaction's energy in this cell. A lone atom was taken from a modified site. Bonds and moves are net changes, since a like atom can drop into the hole. Only these products were tried.", "from_this_surface": [{"leaves_as": "TiBr₄(g)", "its_unpaired_electrons_in_r²SCAN+rVV10": 0, "energy_eV": {"r²SCAN+rVV10": 2.53, "RPBE": 0.02, "rev-vdW-DF2": 2.1, "HSE06": 1.28}, "methods_on_the_sign": "too near zero to tell", "bonds_cut": {"Ti–O": 2, "Ti–Br": 3}, "its_ligands": "It had 4 of its 4 ligands already.", "atoms_tried": 7, "largest_move_of_the_rest_Å": 0.9, "with_the_rest_in_its_lowest_known_form": {"about": "Another calculation reached a lower structure of the remaining atoms, by taking TiBr₄ off the surface with added HBr (9 in the cell), in another structure of that surface. Getting there from this one may take several hops, which weren't calculated.", "energy_eV": {"r²SCAN+rVV10": 2.34, "RPBE": -0.22, "rev-vdW-DF2": 1.91, "HSE06": 0.89}}}, {"leaves_as": "H₂O(g)", "its_unpaired_electrons_in_r²SCAN+rVV10": 0, "energy_eV": {"r²SCAN+rVV10": 0.74, "RPBE": 0.04, "rev-vdW-DF2": 0.58, "HSE06": 0.42}, "methods_on_the_sign": "they agree", "bonds_cut": {"Ti–O": 2, "O–H": 1}, "net_bonds_gained_by_the_rest": {"Ti–Br": 1}, "its_ligands": "It had 1 of its 2 ligands, and took 1 from other atoms.", "atoms_tried": 12, "largest_move_of_the_rest_Å": 2.15}]}, "the_modified_layer": {"about": "All in r²SCAN+rVV10, as means over each group. For the surface's own atoms, two numbers are the values before and after the modification. Bonds are judged by distance. A back bond joins two of the starting surface's atoms, other than H and terminal groups, and counts as broken once it's 25% longer or another atom has gone into it. ICOHP (more negative for a stronger covalent bond, and not a bond energy) and the bond order ICOBI come from our DFT code's own, still provisional projection, and compare only between bonds of the same elements. Bader's charges are left out where their basins are in doubt. Löwdin's depend on the projection, and show only trends.", "added_atoms": [{"atoms": "7 Br, bonded to 1 Ti", "height_over_those_Å": 2.03, "Bader_charge_e": -0.52, "Löwdin_charge_e": -0.28, "Br–Ti": {"length_Å": 2.439, "range_Å": [2.37, 2.53], "ICOHP_eV": -3.83, "ICOBI": 0.91}}, {"atoms": "1 Br, bonded to 2 Ti", "height_over_those_Å": 1.09, "Bader_charge_e": -0.52, "Löwdin_charge_e": -0.26, "Br–Ti": {"length_Å": 2.676, "range_Å": [2.61, 2.74], "ICOHP_eV": -2.16, "ICOBI": 0.5}}, {"atoms": "1 Br, bonded to 3 Ti", "height_over_those_Å": 1.37, "Bader_charge_e": -0.57, "Löwdin_charge_e": -0.27, "Br–Ti": {"length_Å": 2.785, "range_Å": [2.75, 2.84], "ICOHP_eV": -1.71, "ICOBI": 0.34}}, {"atoms": "9 H, bonded to 1 O", "height_over_those_Å": 0.4, "Bader_charge_e": 0.62, "Löwdin_charge_e": 0.39, "H–O": {"length_Å": 0.981, "ICOHP_eV": -9.13, "ICOBI": 0.72}}], "lowest_and_highest_added_atom_over_the_starting_top_Å": [-2.88, 2.56], "mean_distance_to_the_nearest_like_added_atom_Å": {"Br": 3.57, "H": 2.27}, "the_surface's_atoms": [{"atoms": "5 O, bonded to 1 H of the added atoms", "rise_Å": 0.04, "Bader_charge_e": [-1.13, -1.22], "change_of_Löwdin_charge_e": 0.0, "back_bonds_an_atom": {"before": 2.2, "kept": 1.8, "broken": 0.4}, "kept_back_bonds": {"to": "Ti", "length_Å": [1.951, 1.995], "ICOHP_eV": [-4.91, -3.79], "ICOBI": [0.803, 0.562]}}, {"atoms": "2 O, bonded to 2 H of the added atoms", "rise_Å": -0.86, "Bader_charge_e": [-1.13, -1.25], "change_of_Löwdin_charge_e": 0.03, "back_bonds_an_atom": {"before": 2.0, "kept": 1.0, "broken": 1.0}, "kept_back_bonds": {"to": "Ti", "length_Å": [1.86, 2.162], "ICOHP_eV": [-5.56, -2.39], "ICOBI": [0.879, 0.287]}}, {"atoms": "4 Ti, bonded to 1 Br of the added atoms", "rise_Å": 0.09, "Bader_charge_e": [2.32, 2.28], "change_of_Löwdin_charge_e": -0.1, "back_bonds_an_atom": {"before": 5.0, "kept": 4.8, "broken": 0.2}, "kept_back_bonds": {"to": "O", "length_Å": [1.917, 1.977], "ICOHP_eV": [-4.63, -4.06], "ICOBI": [0.71, 0.6]}}, {"atoms": "2 Ti, bonded to 2 Br of the added atoms", "rise_Å": -0.4, "Bader_charge_e": [2.25, 2.26], "change_of_Löwdin_charge_e": -0.11, "back_bonds_an_atom": {"before": 4.0, "kept": 3.5, "broken": 0.5, "new": {"O": 1.0}}, "kept_back_bonds": {"to": "O", "length_Å": [1.88, 1.929], "ICOHP_eV": [-5.57, -4.8], "ICOBI": [0.935, 0.738]}}, {"atoms": "1 lifted Ti, bonded to 4 Br of the added atoms", "rise_Å": 1.61, "Bader_charge_e": [2.26, 2.07], "change_of_Löwdin_charge_e": -0.29, "back_bonds_an_atom": {"before": 4.0, "kept": 2.0, "broken": 2.0}, "kept_back_bonds": {"to": "O", "length_Å": [1.825, 1.941], "ICOHP_eV": [-5.98, -4.09], "ICOBI": [0.994, 0.66]}}], "broken_back_bonds_in_the_cell": 4}, "levels_eV": {"about": "The edges are the highest filled and lowest empty levels on the mesh, from the vacuum over the top face. The whole slab's are often states of its untreated back, so the upper half's take only levels with a third or more of their weight above about the starting slab's middle, and can jump by 1 eV or more as a level crosses that share. They are a thin slab's, which may be surface states, and aren't the bulk's ionisation energy or electron affinity.", "edges": {"r²SCAN+rVV10": {"before": {"whole_slab": [-7.1, -4.71], "upper_half": [-7.31, -4.43]}, "after": {"whole_slab": [-7.24, -5.88], "upper_half": [-7.24, -5.88]}}, "HSE06": {"before": {"whole_slab": [-7.83, -4.29], "upper_half": [-8.03, -4.0]}, "after": {"whole_slab": [-7.66, -5.53], "upper_half": [-7.66, -5.53]}}}, "rise_of_the_vacuum_level_over_the_held_atoms'_potential": {"r²SCAN+rVV10": 1.17, "RPBE": 1.13, "rev-vdW-DF2": 0.99, "HSE06": 1.24}}, "other_structures": {"others_that_r²SCAN+rVV10_relaxed_to_within_0.01_to_0.2_eV_a_cell": 13, "some_with_other_sites_or_bonds (which needn't be the next lowest)": [{"r²SCAN+rVV10_energy_above_this_one_eV_a_cell": 0.03, "added_atoms": "7 H bonded to 1 O; 6 Br bonded to 1 Ti; 2 Br bonded to 1 H; 2 H bonded to 1 Br; 1 Br bonded to 2 Ti. Broken bonds of the surface's own: 3. New ones: 6."}, {"r²SCAN+rVV10_energy_above_this_one_eV_a_cell": 0.04, "added_atoms": "6 H bonded to 1 O; 3 Br bonded to 1 H; 3 Br bonded to 1 Ti; 3 Br bonded to 2 Ti; 3 H bonded to 1 Br. Broken bonds of the surface's own: 4. New ones: 6."}, {"r²SCAN+rVV10_energy_above_this_one_eV_a_cell": 0.1, "added_atoms": "9 H bonded to 1 O; 7 Br bonded to 1 Ti; 2 Br bonded to 2 Ti. Broken bonds of the surface's own: 10. New ones: 6."}]}, "structure": {"about": "Relaxed in r²SCAN+rVV10, in Cartesian Å, and without its 54 deepest atoms.", "cell": [[11.325, 0.0, 0.0], [0.0, 11.325, 0.0], [0.0, 0.0, 28.0]], "added": ["Br 8.16 8.18 14.41", "Br 5.04 8.86 12.93", "Br 3.74 1.88 12.24", "Br 8.86 5.79 12.16", "Br 7.50 1.58 12.14", "Br 0.13 9.38 12.12", "Br 11.29 1.92 12.09", "Br 5.64 5.53 12.08", "H 7.74 10.38 12.06", "Br 2.02 5.55 11.76", "H 4.07 7.81 11.29", "H 3.78 11.20 11.20", "H 0.66 6.95 10.49", "H 0.68 4.26 10.48", "H 8.88 11.27 9.82", "H 9.88 4.97 9.76", "H 10.59 6.86 9.75", "H 0.21 4.38 8.96"], "others": ["Ti 7.19 7.80 12.28", "O 7.76 9.51 11.61", "O 7.32 7.53 10.35", "O 3.83 7.67 10.34", "O 3.72 11.09 10.23", "Ti 3.84 5.53 10.00", "O 7.39 3.79 9.92", "O 3.84 3.73 9.89", "Ti 7.41 5.55 9.85", "O 0.06 3.90 9.81", "Ti 3.75 1.95 9.77", "O 0.12 7.34 9.77", "Ti 11.31 9.47 9.73", "Ti 7.49 1.94 9.73", "Ti 11.29 1.72 9.72", "O 11.07 11.25 9.70", "O 7.93 11.23 9.63", "Ti 7.56 9.30 9.62", "Ti 3.75 9.37 9.51", "O 5.65 1.69 9.31", "O 1.87 1.80 9.30", "O 9.33 5.63 9.28", "O 9.41 2.03 9.27", "O 9.45 9.10 9.24", "O 5.70 9.48 9.23", "O 1.85 9.36 9.23", "O 5.55 5.73 9.11", "O 2.94 5.82 8.49", "O 3.77 1.78 7.73", "O 7.58 5.72 7.72", "O 7.51 1.91 7.68", "O 3.76 9.38 7.67", "O 11.31 5.45 7.67", "O 11.31 1.92 7.66", "O 7.55 9.22 7.63", "O 11.30 9.42 7.62", "Ti 9.41 1.87 7.31", "Ti 1.88 1.85 7.31", "Ti 5.64 1.84 7.31", "Ti 5.87 5.64 7.27", "Ti 9.46 9.39 7.26", "Ti 1.79 9.41 7.26", "Ti 5.71 9.41 7.25", "Ti 9.51 5.62 7.25", "Ti 1.69 5.64 7.18", "O 5.57 3.77 6.90", "O 9.39 11.28 6.89", "O 1.87 11.29 6.86", "O 5.69 11.27 6.86", "O 1.98 3.74 6.86", "O 5.53 7.49 6.86", "O 9.36 3.75 6.85", "O 9.53 7.48 6.84", "O 1.79 7.52 6.82"]}, "second_code": {"method": "r²SCAN+rVV10 single points on the same structures, in our DFT code and in VASP (600 eV), in eV. Both use one k-point, so they compare the codes and aren't converged values.", "HBr(g) → HBr(surface, split or whole)": {"our DFT code": -1.2, "VASP": -1.19}, "taking off TiBr₄(g)": {"our DFT code": 2.5, "VASP": 2.48}}, "run_times": ["r²SCAN+rVV10 relaxation of the starting surface in our DFT code, with other functionals' single points, 2 runs (108 atoms): 575 to 1,186 s each on 16 vCPUs (AMD EPYC, AMD EPYC 9755).", "r²SCAN+rVV10 relaxations of a gas in our DFT code, with other functionals' single points, 3 runs (2 to 5 atoms): 189 to 800 s each on 8 vCPUs (AMD EPYC).", "relaxations with the treatment undone, on the learned potential PET-MAD-S (1.6): 53 s on 16 vCPUs (AMD EPYC 9755).", "HSE06 single points in our DFT code, from r²SCAN+rVV10's states, 2 runs (108 to 126 atoms): 47 to 137 s each on one H100.", "basin hopping on the learned potentials PET-MAD-XS and PET-MAD-S (1.6), 5 runs (126 atoms): 3,620 to 4,708 s each on 16 vCPUs (AMD EPYC, Intel Xeon).", "relaxations with a learned potential, and not DFT, 3 runs (126 atoms): 3 to 36 s each on one shared H100.", "r²SCAN+rVV10 relaxations of a coverage's candidates in our DFT code, with other functionals' single points, 3 runs (126 atoms): 1,964 to 9,268 s each on 16 vCPUs (AMD EPYC 9755).", "r²SCAN+rVV10 relaxations of the surfaces that products leave behind, in our DFT code, with other functionals' single points (121 atoms): 3,430 s on 16 vCPUs (AMD EPYC 9755).", "single point with r²SCAN+rVV10 in our DFT code, 3 runs (108 to 126 atoms): 150 to 183 s each on 16 vCPUs (AMD EPYC 9755)."]}